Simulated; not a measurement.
{"formula": "La2HfN2Te2", "space_group": "I4/mmm", "property": "elastic stiffness", "method": {"name": "r²SCAN, from the stresses under strains of about 1% with the atoms relaxed, at 0 K", "program": "dft", "known_error": "In our tests of r²SCAN on semiconductors and insulators without moments, the bulk modulus was typically 6% from the measured one (167 crystals), and the shear modulus 4%, mostly too high (57)."}, "notes": ["The constants are the independent ones, in Voigt's notation, with x along a and y in the plane of a and b.", "The first three moduli are a polycrystal's, as Hill's means of Reuss's and Voigt's bounds, and they give the sound speeds and the Debye temperature. The hydrostatic bulk modulus is a single crystal's, in the limit of zero pressure. The minimum conductivity is Cahill's estimate of what vibrations alone would carry in the same solid fully disordered, at high temperature, and isn't the crystal's.", "An elastically stable crystal can still have unstable vibrations.", "The values leave out spin–orbit coupling.", "The remaining notes are on the crystal's structure and ground state.", "With spin–orbit coupling a gap in r²SCAN is usually too narrow, so it needn't be nearer the real one than the gap without."], "caution": "Some of these results are doubtful; see the notes after them.", "values": {"bulk_modulus_GPa": 60.0, "shear_modulus_GPa": 47.3, "young_modulus_GPa": 112, "poisson_ratio": 0.19, "elastically_stable": true, "elastic_constants_GPa": {"C11": 217, "C12": 92.0, "C13": 27.4, "C33": 35.7, "C44": 36.9, "C66": 105}, "density_g_per_cm3": 7.66, "hydrostatic_bulk_modulus_GPa": 35.2, "bulk_modulus_bounds_GPa": [35.2, 84.7], "shear_modulus_bounds_GPa": [37.5, 57.2], "universal_anisotropy_index": 4.0, "bulk_over_shear_modulus": 1.27, "young_moduli_along_x_y_z_GPa": [170, 170, 30.8], "linear_compressibilities_along_x_y_z_per_TPa": [0.87, 0.87, 26.7], "longitudinal_sound_speed_km_per_s": 4.01, "transverse_sound_speed_km_per_s": 2.49, "mean_sound_speed_km_per_s": 2.74, "debye_temperature_K": 287, "minimum_lattice_thermal_conductivity_W_per_m_K": 0.62}, "structure": {"cell": {"a": 4.319, "c": 17.189}, "sites": [["La", "4e", 0, 0, 0.3997], ["Hf", "2a", 0, 0, 0], ["N", "4c", 0, 0.5, 0], ["Te", "4e", 0, 0, 0.1747]], "relaxed_in": "r²SCAN", "starting_structure": "a calculated one from the Alexandria database"}, "ground_state": {"method": "r²SCAN", "program": "dft", "energy_above_hull_meV_per_atom": 73, "magnetic_order": "none"}, "notes_on_the_results": {"notes": ["The crystal is so anisotropic that its polycrystal's moduli are only a rough guide.", "The remaining notes are on the crystal's structure and ground state.", "Without spin–orbit coupling, a narrow gap in r²SCAN of a compound of Sb, Te, Hg or Tl can be too wide as well as too narrow."]}, "run_times": {"this_property": ["r²SCAN relaxation in a fixed cell for the elastic constants, 5 runs (7 atoms, 400 k-points): from 4 s (1 step) to 22 s (4 steps) on 16 vCPUs (AMD EPYC), summing to 78 s."]}}